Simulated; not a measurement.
{"formula": "SbI3Br2Cl6", "space_group": "P-1", "property": "band gap", "method": {"name": "HSE06, without phonons or spin–orbit coupling, but for the values that name the coupling", "program": "dft", "known_error": ""}, "notes": ["HSE06's band edges were sought on its k-mesh, at points where the ground state's bands lie at or near their edges, and where its own levels pointed to a narrower gap. So a place that symmetry doesn't fix is usually taken from those bands, and is only rough.", "The change that spin–orbit coupling makes to the gap is from HSE06 made self-consistent with it.", "Coordinates of k are in the reciprocal axes of the conventional cell."], "structure": {"cell": {"a": 7.147, "b": 7.251, "c": 7.714, "alpha": 88.02, "beta": 96.68, "gamma": 98.41}, "sites": [["Sb", "1a", 0, 0, 0], ["I", "1g", 0, 0.5, 0.5], ["I", "2i", 0.3346, 0.7312, 0.6709], ["Br", "2i", 0.489, 0.2491, 0.5933], ["Cl", "2i", 0.098, 0.0237, 0.3017], ["Cl", "2i", 0.1539, 0.7212, 0.994], ["Cl", "2i", 0.2881, 0.1945, 0.9431]], "relaxed_in": "r²SCAN+rVV10", "starting_structure": "a calculated one from the Materials Project"}, "values": {"band_gap_eV": 2.1, "gap_type": "indirect, but nearly direct", "valence_top_at": "near k = (0.21, 0.12, −0.07)", "conduction_bottom_at": "near k = (−0.12, 0.02, 0.12)", "least_direct_gap_eV": 2.11, "least_direct_gap_at": "near k = (0.19, 0.08, −0.12)", "band_gap_with_spin_orbit_eV": 2.02, "least_direct_gap_with_spin_orbit_eV": 2.04}, "ground_state": {"method": "r²SCAN+rVV10", "program": "dft", "energy_above_hull_meV_per_atom": 0, "band_gap_eV": 1.32, "band_gap_with_spin_orbit_eV": 1.27, "magnetic_order": "none"}, "notes_on_the_results": {"notes": ["At their nearest, the two edges' k-points lie 0.17 Å⁻¹ apart."]}, "run_times": {"this_property": ["HSE06 single point with band energies (12 atoms, 48 k-points, bands at 7 k-points): 34 s on 32 vCPUs (Intel Xeon).", "HSE06 single point with band energies (12 atoms, 12 k-points, bands at 3 k-points): 17 s on 16 vCPUs (Intel Xeon).", "HSE06+SOC single point with band energies (12 atoms, 12 k-points, bands at 3 k-points): 3.7 min on 16 vCPUs (Intel Xeon).", "Together these used 81 vCPU-minutes."]}}